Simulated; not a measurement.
{"formula": "Na3Y2AcTe6", "space_group": "C2/m", "property": "Bader charges", "method": {"name": "r²SCAN+rVV10, with Bader's analysis of the density", "program": "our DFT code", "known_error": "In our tests on over 100 crystals, our DFT code's and VASP's mean charges of an element differed by 0.01 e in the median, and by about 0.3 e at most, in perchlorates, where our DFT code's match a calculation with all the electrons."}, "notes": ["A Bader charge is not an oxidation state: in a salt it's usually smaller, and in an alloy it also counts how the atoms share the space.", "Our own script averages the atoms' charges, and gives any maximum of the density on a bond between two like atoms of a non-metal or metalloid to those atoms.", "The values leave out spin–orbit coupling.", "The remaining notes are on the crystal's structure and ground state.", "The gap in r²SCAN+rVV10 is typically 20 to 30% too narrow, by our tests.", "With spin–orbit coupling a gap in r²SCAN+rVV10 is usually too narrow, so it needn't be nearer the real one than the gap without."], "structure": {"cell": {"a": 7.825, "b": 13.562, "c": 7.886, "beta": 109.48}, "sites": [["Na", "2a", 0, 0, 0], ["Na", "4g", 0, 0.3385, 0], ["Y", "4h", 0, 0.1676, 0.5], ["Ac", "2d", 0, 0.5, 0.5], ["Te", "4i", 0.2287, 0, 0.7409], ["Te", "8j", 0.2431, 0.1759, 0.2591]], "relaxed_in": "r²SCAN+rVV10", "starting_structure": "a calculated one from the Alexandria database"}, "values": {"mean_charges_e": {"Na": 0.86, "Y": 1.89, "Ac": 1.9, "Te": -1.37}, "mean_basin_volumes_Å3": {"Na": 10.3, "Y": 16.7, "Ac": 26.7, "Te": 50.6}}, "ground_state": {"method": "r²SCAN+rVV10", "program": "our DFT code", "energy_above_hull_meV_per_atom": 11, "magnetic_order": "none"}, "run_times": {"this_property": ["Our DFT code, r²SCAN+rVV10 single point with Bader charges (12 atoms, 108 k-points): 28 s on 16 vCPUs (Intel Xeon)."]}}